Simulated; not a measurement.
{"formula": "RbSn2(PO4)3", "space_group": "R-3", "property": "point defect", "of": {"defect": "Ni on Sn's site", "site": ["Sn", "6c", 0, 0, 0.1493]}, "method": {"name": "r²SCAN supercell at one k-point, searched from several starting structures in PBEsol, corrected for its size, and set against HSE06's band edges", "program": "VASP 6.6.1, with our DFT code for the band edges and the permittivity, and pydefect 0.10.1 for the correction", "known_error": "Twenty-nine levels of Ti to Cu, nearly all in tetrahedral semiconductors, were 0.2 eV from measured ones on average, but both in gaps of over 3.5 eV were 0.8 too high; formation energies were 0.5 eV off for Schottky and Frenkel pairs, nearly all in halides, and a like calculation of neutral oxygen vacancies was 0.8 eV off."}, "notes": ["The remaining notes are on the crystal's structure and ground state.", "The gap in r²SCAN is typically 20 to 30% too narrow, by our tests."], "caution": "Some of these results are doubtful; see the notes after them.", "values": {"host_band_gap_eV": 5.7, "stable_charges": [0, -1, -2], "further_charges_may_be_stable": true, "transition_levels": [{"charges": "0/-1", "above_valence_band_eV": 1.89, "below_conduction_band_eV": 3.82}, {"charges": "-1/-2", "above_valence_band_eV": 2.97, "below_conduction_band_eV": 2.73}], "formation_energy_with_fermi_level_at_valence_band_top_eV": {"0": 3.01, "-1": 4.89, "-2": 7.86, "-3": 14.07, "-4": 19.68}, "formation_energy_with_fermi_level_in_mid_gap_eV": 2.04, "growth_for_these_energies": {"favours_the_defect": "most", "chemical_potentials_from_elements_at_0_K_eV": {"Ni": -1.59, "Sn": -4.01}, "in_equilibrium_with": ["O₂ gas at 1000 K and 1 bar", "solid Ni₃(PO₄)₂ from the Materials Project", "solid RbPO₃ from the Materials Project", "solid RbNiP₃O₉ from OQMD"]}, "unpaired_electrons": {"0": 0, "-1": null, "-2": 2}, "capture_of_a_carrier": {"charge_before": -2, "captures": "hole", "zero_phonon_line_eV": 2.97, "relaxation_energy_eV": 0.71, "mean_phonon_energy_meV": 101, "huang_rhys_factor": 7.1, "classical_barrier_to_nonradiative_capture_eV": 1.78, "emission_peak_if_radiative_eV": 2.26, "emission_width_at_300_K_eV": 0.65}}, "structure": {"cell": {"a": 8.332, "c": 24.115}, "sites": [["Rb", "3a", 0, 0, 0], ["Rb", "3b", 0, 0, 0.5], ["Sn", "6c", 0, 0, 0.1493], ["Sn", "6c", 0, 0, 0.3443], ["P", "18f", 0.0017, 0.2894, 0.2505], ["O", "18f", 0.0299, 0.8265, 0.0955], ["O", "18f", 0.0392, 0.2174, 0.1965], ["O", "18f", 0.0743, 0.8557, 0.3964], ["O", "18f", 0.0896, 0.8593, 0.7042]], "relaxed_in": "r²SCAN", "starting_structure": "a measured one from the Crystallography Open Database"}, "ground_state": {"method": "r²SCAN", "program": "our DFT code", "energy_above_hull_meV_per_atom": 0, "magnetic_order": "none"}, "notes_on_the_results": {"notes": ["Charges from +4 to −4 were calculated, in a supercell of 108 atoms whose images lie 9.4 Å apart. There, at one mean-value k-point, away from Γ, VASP relaxed 49 defect structures with PBEsol, and then, with r²SCAN, the best at each charge that the defect held. A relaxation stops, often at its first step in the second functional, once it is predicted to gain under 4 meV more in the first or 8 meV in the second, and that gain is counted. One that runs out of steps may have up to 50 meV left. The size correction (after Kumagai and Oba) uses a static permittivity of 6.7. Of two sites it is on the one that is lowest at a charge of −2, by 0.03 eV in PBEsol. Its other charges were started only there, and on another site its levels may differ.", "Aligned by the mean electrostatic potential, HSE06's valence-band top lies 0.86 eV below r²SCAN's, and its conduction-band bottom 0.28 eV above r²SCAN's, whose gap is 4.56 eV with the supercell's settings. These values leave out spin–orbit coupling, which hardly changes the ground state's gap. Unless it is said below, a deep level stays put while those edges move, so its depth changes by that edge's shift.", "At a charge of −2, with two unpaired electrons and 89% of the atoms' spin on one Ni, it has 6 O at 2.03 to 2.08 Å, where Sn had 6 O at 2.02 to 2.05 Å. At a charge of −1, with three unpaired electrons and 72% of the atoms' spin on one Ni, it has 6 O at 1.94 to 2.04 Å, where Sn had 6 O at 2.02 to 2.05 Å. At a charge of 0, it has 6 O at 1.89 to 1.96 Å, where Sn had 6 O at 2.02 to 2.05 Å. At a charge of +1, with five unpaired electrons and 43% of the atoms' spin on one Ni, it has 6 O at 1.95 to 2.00 Å, where Sn had 6 O at 2.02 to 2.05 Å. At a charge of +2, with four unpaired electrons and 38% of the atoms' spin on one Ni, it has 6 O at 1.87 to 2.12 Å, where Sn had 6 O at 2.02 to 2.05 Å.", "At a charge of −2 the defect can capture a hole from the valence-band top, which frees 2.97 eV. The atoms then move, by 2.2 amu^½ Å in mass-weighted distance, and give 0.71 eV to phonons, so the emission peaks at 2.26 eV. Of that relaxation, 0.35 eV is the correction for the cell's size, mostly for the ions' polarisation beyond it. The motion and its forces are only those within the cell. By the forces that set off that motion, the phonons' mean energy is 101 meV, and so the Huang–Rhys factor is 7.1. That makes the band 0.63 eV wide at half its height in the cold, and 0.65 eV at 300 K. The two states' parabolas cross 1.8 eV up, which is the classical barrier to capture without light. Any error in HSE06's gap passes into these energies. Stiff modes rule the phonons' mean energy, so the Huang–Rhys factor is a lower bound. This isn't the light of a transition within Ni's own d or f shells, which wasn't calculated. The hole is taken from its band's edge, though by this method it first traps itself in this crystal, by 0.92 eV, which would lower the zero-phonon line by as much. In our tests in GaN, this method's emission peaks were 0.15 to 0.9 eV too low.", "At a charge of 0 at least one starting structure didn't settle, or rearranged the whole cell, and is left out. Where Ni has a partly filled d or f shell, its levels are less sure, since r²SCAN misplaces such a shell. The spin isn't settled, since with three unpaired electrons the charge of +1 lies only about 0.08 eV higher than with five; and with one unpaired electron the charge of −1 lies only about 0.08 eV higher than with three.", "At a charge of +2, but for the move of the valence-band top to HSE06's, holes are bound hardly more deeply than in the perfect crystal, if at all, and may lie on the host. So that charge isn't counted. At a charge of +1, but for the move of the valence-band top to HSE06's, holes are bound hardly more deeply than in the perfect crystal, if at all, and may lie on the host. So that charge isn't counted. Whether a charge more positive than 0 is stable isn't known, since that turns on an energy that this method can't give.", "These numbers aren't settled, and are only for information. With the Fermi level at the valence-band top, the formation energy came out at 2.20 eV at a charge of +3, 1.98 eV at +2 and 2.30 eV at +1. Counted from the valence-band top, the runs put the level (+2/+1) at 0.32 eV and the level (+1/0) at 0.71 eV.", "O₂ is taken as no richer than at 1000 K and 1 bar, and all else is at 0 K. With the Fermi level less than 1.77 eV below the conduction-band bottom its energy is below zero, so it would form until it had pushed the Fermi level back.", "The size correction reaches 3.3 eV, so the energy at a charge of −3 and −4 is less sure. Only the nearest neighbours are listed, so longer bonds may be left out. HSE06 often makes so wide a gap too narrow, by a few tenths of an eV or, in the widest, by over 2 eV, so levels may lie further from one edge or both than is given, and one just inside the true gap may be missed. The edges' error also passes into the formation energies of charged states, and of those with a shallow or localised carrier."]}, "run_times": {"this_property": ["Our DFT code, r²SCAN single point (36 atoms, 25 k-points): 11 s on 4 vCPUs (AMD EPYC).", "Our DFT code, HSE06 single point (36 atoms, 16 k-points): 59 s on 16 vCPUs (AMD EPYC).", "Our DFT code, r²SCAN single point with band energies (36 atoms, 50 k-points, bands at 4 k-points): 9 s on 16 vCPUs (AMD EPYC).", "Our DFT code, r²SCAN DFPT Γ-point phonons, permittivity and Born charges with their ground state (36 atoms, 25 k-points, further k-points of its own for the field's response): 83 s on 16 vCPUs (AMD EPYC).", "pydefect, finite-size charge corrections, 59 runs: 2 to 4 s each on 4 vCPUs, summing to 2.7 min.", "Its runs, timed or not, include those on the perfect crystal, and any on an element, but not those behind its hull of competing phases."]}}